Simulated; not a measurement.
{"film": "amorphous InGaZnO₄ of low density (4.75 g/cm³)", "defect": "one F in place of an O", "series": "F atoms in place of O in amorphous InGaZnO₄ of low density (4.75 g/cm³), from site to site", "method": "Plane-wave PAW DFT in our DFT code, at the one k-point (¼, ¼, ¼) and at the film's own fixed lattice. r²SCAN found the structures, with the middle of a smooth cutoff at 330 eV in the searches and then at 540 eV. HSE06, DD-PBE0 and HISS are single points at those structures, at 510 eV. DD-PBE0 has 1/ε∞ = 0.337 of exact exchange, by the film's calculated ε∞, and HISS is a double range-separated hybrid. An even number of electrons was relaxed without spin, and then tested for a lower magnetic state in r²SCAN, but not in the hybrids. \"HSE06, relaxed\" is no single point, but has each structure converged again in HSE06. At each charge DFT relaxed starting structures about the site. Where a first round of those gave a form of the wanted sort, with an even number of electrons, a learned potential proposed more. The lowest form of that sort was taken, which needn't be the lowest in the cell. Where hops were searched, it then settled, step by step, into any lower minimum that it reaches with its charge kept, either over less than 0.2 eV or, if that minimum is no hop away, by a way no higher than its lowest hop. The film wasn't annealed about it. At +1 it's the ion F⁻ at the chosen O's site, or within 2.5 Å of it. At −1, r²SCAN searched for a form that traps two further electrons on metals, of which one lies within 4.2 Å of that site or of the ion. Where there is none, or the level (+1/−1) lies over the conduction edge, it's a shallow donor as far as this search shows, and any such trap is at most metastable. Its starts had the ion at or beside its site, so that form and level are for an ion that has had no time to diffuse away. Parting into a neutral vacancy and a distant ion is often lower, and is estimated apart, where both were calculated. That adds the vacancy's formation energy to that of the added ion that is its cell's lowest in r²SCAN, with no interaction or barrier. Charge 0 wasn't searched, since all three traps of one electron that we tested gave it to the band in a larger cell. A formation energy has the Fermi level at the same method's conduction edge, counts F from ½F₂ and O from ½O₂ at rest, and has Kumagai and Oba's correction for a charge's images. A level (q/q′) is the Fermi level at which those charges' lowest forms tie. Unless they say otherwise, levels are counted from the same method's conduction edge in the perfect cell, with its atoms at rest, so a positive one is in the band. The valence edge is that cell's highest filled level, and a level under it means that the holes would rather be in the band. Two charges' forms may lie at different places, and what is calculated from both then includes the energy of that move. The edges are from a 2×2×2 mesh through Γ. Electrons that spread over more than a quarter of the atoms are the band's, and give no value. Atoms' charges and spins, lengths and harmonic wavenumbers are r²SCAN's, the last with all but the defect's own atoms held. A free energy adds the ideal gases, those atoms' modes and an O₂'s spin states, less the chosen O's three modes for each O of the film that those atoms include or replace, and no other change in the film's vibrations or edges. To see whether the glass itself had relaxed, each of r²SCAN's forms was undone and relaxed, which can miss a gain. A form one hop away wasn't, and may include one. It's the end of a hop that was recorded, and others may end lower. In, Ga and Zn count as bonded to O, F or N within 2.65, 2.35 and 2.5 Å, and to Cl within 0.35 more. Two anions are bonded within 2.1 Å, or 2.3 with Cl. A metal's count of O leaves out an added O₂. Its bond to O is broken or made if it passes that length by 0.15 Å on both sides. Coordinates are in Å from the middle of the defect's anions, or from the O that has most of a lone hole, as are a form's distances to the chosen site and to other forms. The film's change leaves out any atom that is added or taken out, with its bonds.", "film's_making": "The film is modelled by 8 cubic, periodic and stoichiometric cells of 168 atoms, with no surface and no hydrogen of their own. A learned potential cooled each from a melt, at 10 K/ps from 1,900 to 700 K, in a swollen box that it then released, which left it less dense, with wider voids. r²SCAN relaxed the cells to zero pressure, though a cube keeps a shear stress of about 1 GPa, and aged them: it put a vacancy (neutral, and +2) or a proton at each O, or a hydride beside each metal atom, relaxed, undid that and relaxed again, and kept any form that was over 0.04 eV lower with no O–O or metal–metal bond. A wider search can still find lower ones. A sputtered or ALD film isn't made so, and its structure may differ.", "known_errors": "At 30 sites of ten such defects in three compositions, r²SCAN's search was repeated with up to twice the starts and other random shakes. Of their 55 forms, 51 kept their energy within 0.05 eV. The other four differed by 0.3 to 0.5 eV (20 to 35% of r²SCAN's mean gap), two each way, so a search can miss a lower form. The two that fell were among the five traps beside F or Cl, so the level (+1/−1) may well be too high, there by 0.15 eV. In cells four times as large, relaxed again in r²SCAN at the lower cutoff and with no new search, 55 formation energies moved by 0.13 eV, and 39 levels by 0.12 (root mean squares; both about 9% of that gap). Those of charged added O, of two holes and of two trapped electrons moved by up to 0.5. At the same structures, 16 r²SCAN levels differed in VASP by 0.04 eV, and 47 formation energies by 0.08 (root mean squares; 3 and 6% of that gap). From each method's conduction edge, 27 two-electron levels of added O, and of N, F or Cl in an O's place, lay on average 0.60 eV higher in r²SCAN than in the RPA with G₀W₀'s edge, and 0.42 higher in HSE06 (20 and 14% of G₀W₀'s gap). DD-PBE0's and HISS's differed from the RPA's by 2 and 4% of it (root mean squares).", "lab_check": "No energy or level of this defect in an amorphous film was compared with a measurement, so those and their trends with composition are unchecked. In crystals, the enthalpies of making ZnF₂ and GaF₃ from their metals' oxides and F₂, with O₂ given off, were compared with measured ones, at 298 K and with r²SCAN's harmonic modes. HSE06's were 2.5% off (0.05 eV for each F; a root mean square), within our bar of 0.2 eV, r²SCAN's and DD-PBE0's 3%, and HISS's 6%. In crystalline In₂O₃ and ZnO, r²SCAN's search found no form that traps further electrons. That agrees with measured films of In₂O₃ and (Mg,Zn)O, in which F is a shallow donor, though most of their F gives no carrier. HSE06's gap of amorphous InGaZnO₄ is 21% under measured ones, and DD-PBE0's and HISS's are 8 to 9% over.", "cell": {"atoms": "In24 Ga24 Zn24 O96", "side_Å": 13.77, "film's_density_g/cm³": 4.75}, "site": "cell 5, site 161 (In2Ga), an O that was chosen at random, apart from its cell's others", "that_O_in_the_perfect_film": {"its_metals_(and_how_many_O_each_has)": "Ga at 1.82 Å (4 O), In at 2.07 Å (5 O), In at 2.17 Å (5 O)", "Bader_charge_e": -1.3, "electron's_potential_energy_over_the_mean_at_O_eV": 0.21, "atoms_within_3.5_Å_of_it_xyz": "O 0.00 0.00 0.00; Ga 0.58 -0.29 -1.70; In -1.88 -0.71 0.51; In 0.95 0.06 1.96; O -1.11 -0.36 2.43; O -0.65 0.68 -2.67; O 0.33 -2.10 -2.08; O 2.28 0.39 -1.90; O 2.22 1.57 1.36; O 2.19 -1.58 1.45; O -0.93 -2.88 0.72; O -2.99 0.73 -0.52; Ga -2.11 1.58 -1.92"}, "cell's_gap_eV": {"r²SCAN": 1.6, "HSE06": 2.72, "DD-PBE0": 4.27, "HISS": 3.61, "HSE06, relaxed": 2.77}, "calculated_static_permittivity_in_the_correction": 8.0, "charges": [{"charge": "+1", "starting_structures": "22", "it_is": "a fluoride ion", "its_anions": [{"atom": "F", "its_metals_(and_how_many_O_each_has)": "Ga at 1.92 Å (3 O), In at 2.21 Å (4 O), In at 2.45 Å (4 O)", "Bader_charge_e": -0.79}], "from_the_chosen_site_Å": 0.13, "film's_change": {"furthest_move": "Ga by 0.23 Å"}, "atoms_within_3.5_Å_xyz": "F 0.00 0.00 0.00; Ga 0.62 -0.27 -1.80; In -1.99 -0.74 0.63; In 1.01 0.08 2.23; O -1.06 -0.32 2.45; O -0.69 0.73 -2.56; O 0.29 -2.06 -2.00; O 2.28 0.42 -1.79; O 2.13 -1.52 1.49; O -1.02 -2.77 0.79; O 2.15 1.60 1.47; O -2.98 0.73 -0.40; Ga -2.16 1.63 -1.82", "its_own_atoms'_wavenumbers_cm⁻¹": [434, 274, 184], "formation_energy_eV": {"r²SCAN": -0.69, "HSE06": -0.47, "DD-PBE0": 0.11, "HISS": -0.18, "HSE06, relaxed": -0.42}, "of_which_the_images'_correction_in_r²SCAN_eV": 0.17, "to_add_for_a_free_energy_eV": {"against": "1 bar of F₂ and 0.2 bar of O₂", "100 °C": -0.06, "250 °C": -0.09, "400 °C": -0.12}}, {"charge": "−1", "starting_structures": "36, of which 19 shared their charge with a band, or had no bond to hold it and 1 trapped their charge on other atoms", "it_is": "a fluoride ion, with two electrons trapped near it", "its_anions": [{"atom": "F", "its_metals_(and_how_many_O_each_has)": "Ga at 1.84 Å (3 O), In at 2.22 Å (4 O)", "Bader_charge_e": -0.79}], "trapped_electrons": {"of_the_highest_filled_level": "In with 2 O has 47% (and gains 1.03 e)"}, "from_the_chosen_site_Å": 0.13, "film's_change": {"furthest_move": "In by 2.30 Å", "move_over_0.5_Å": "2 In", "bonds_broken": "3 In–O", "bonds_made": "1 In–O"}, "atoms_within_3.5_Å_xyz": "F 0.00 0.00 0.00; Ga 0.40 -0.38 -1.75; In 0.87 -0.05 2.05; O -1.14 -0.23 2.52; O -0.85 0.65 -2.57; O 2.07 0.36 -1.91; O 2.06 1.50 1.37; O 2.04 -1.66 1.35; O 0.22 -2.17 -2.08; Ga -2.32 1.55 -1.84; O -0.95 -3.14 0.73; In 3.22 1.20 -0.35; O -3.31 1.04 -0.39", "its_own_atoms'_wavenumbers_cm⁻¹": [511, 222, 153], "trapped_electrons'_Kohn–Sham_level_from_the_conduction_edge_eV": {"r²SCAN": -0.5, "HSE06": -1.04, "DD-PBE0": -2.27, "HISS": -1.42, "HSE06, relaxed": -1.15}, "formation_energy_eV": {"r²SCAN": -0.31, "HSE06": -0.61, "DD-PBE0": -1.14, "HISS": -0.73, "HSE06, relaxed": -0.65}, "of_which_the_images'_correction_in_r²SCAN_eV": 0.13, "to_add_for_a_free_energy_eV": {"against": "1 bar of F₂ and 0.2 bar of O₂", "100 °C": -0.07}}], "between_the_charges'_forms_in_r²SCAN_Å": {"+1 and −1": 0.2}, "levels_from_the_conduction_edge_eV": {"(+1/−1)": {"r²SCAN": 0.19, "HSE06": -0.07, "DD-PBE0": -0.63, "HISS": -0.27, "HSE06, relaxed": -0.12}}, "stablest_of_these_charges_at_the_conduction_edge,_before_any_hop": {"r²SCAN": "+1", "HSE06": "−1", "DD-PBE0": "−1", "HISS": "−1", "HSE06, relaxed": "−1"}, "those_methods_agree_on_it": false, "formation_energy_of_this_site's_bare_vacancy,_before_any_settling_elsewhere,_by_charge_eV": {"+2": {"r²SCAN": 4.96, "HSE06": 5.31, "DD-PBE0": 6.78, "HISS": 6.46, "HSE06, relaxed": 5.39}, "0": {"r²SCAN": 3.59, "HSE06": 3.35, "DD-PBE0": 3.46, "HISS": 3.69, "HSE06, relaxed": 3.35}}, "energy_of_filling_it_from_½F₂,_with_electrons_at_the_conduction_edge_eV": {"from charge 0 to +1": {"r²SCAN": -4.28, "HSE06": -3.81, "DD-PBE0": -3.35, "HISS": -3.87, "HSE06, relaxed": -3.77}, "from charge +2 to +1": {"r²SCAN": -5.64, "HSE06": -5.78, "DD-PBE0": -6.67, "HISS": -6.64, "HSE06, relaxed": -5.8}}, "if_it_parts_into_that_vacancy_and_a_distant_ion": {"added_ions_compared_in_this_cell": 2, "formation_energy_of_the_lowest_at_−1_eV": {"r²SCAN": -3.53, "HSE06": -3.45, "DD-PBE0": -4.16, "HISS": -4.02, "HSE06, relaxed": -3.48}, "its_sum_with_the_neutral_vacancy's_eV": {"r²SCAN": 0.06, "HSE06": -0.1, "DD-PBE0": -0.7, "HISS": -0.34, "HSE06, relaxed": -0.14}, "that_sum_over_the_searched_form_at_−1_eV": {"r²SCAN": 0.37, "HSE06": 0.51, "DD-PBE0": 0.44, "HISS": 0.39, "HSE06, relaxed": 0.51}, "level_(+1/−1)_with_that_sum,_from_the_conduction_edge_eV": {"r²SCAN": 0.37, "HSE06": 0.18, "DD-PBE0": -0.41, "HISS": -0.08, "HSE06, relaxed": 0.14}}, "notes": ["At charge −1, in r²SCAN, the highest filled level lies within 0.55 eV of the conduction edge, so in a larger cell the band may take its electrons.", "In r²SCAN it's a shallow donor here, unless the ion can leave its site behind, and this form at −1 is at most metastable."], "note_on_the_runs": "A run of rough relaxations has up to four, with the time of all and the steps of the longest.", "run_times": ["rough r²SCAN relaxations of a search, in our DFT code, 20 runs (168 atoms): 243 to 2,671 s each on 4 vCPUs (AMD EPYC, Intel Xeon).", "relaxations with a learned potential, and not DFT (168 atoms): 5 s on one shared H100.", "r²SCAN relaxation and single point, in our DFT code, 3 runs (168 atoms): 319 to 1,344 s each on 8 vCPUs (AMD EPYC, Intel Xeon).", "single points in HSE06, DD-PBE0, HISS, with the search for lower states, in our DFT code, 2 runs (168 atoms): 49 to 52 s each on one H100.", "HSE06 relaxation and single point, in our DFT code, 2 runs (168 atoms): 26 to 27 s each on one H100.", "r²SCAN force constants by finite differences, in our DFT code, 3 runs (168 atoms): 208 to 683 s each on 8 vCPUs (AMD EPYC, Intel Xeon).", "the molecule F₂ in each method, with its modes, in our DFT code (2 atoms): 210 s on 8 vCPUs (Intel Xeon).", "the molecule O₂ in each method, in our DFT code (2 atoms): 75 s on one H200.", "rough r²SCAN relaxations of a search, in our DFT code (168 atoms): 52 s on 8 vCPUs (AMD EPYC).", "single points in HSE06, DD-PBE0, HISS, with the search for lower states, in our DFT code (168 atoms): 49 s on one H200.", "HSE06 relaxation and single point, in our DFT code (168 atoms): 31 s on one H200.", "single points in r²SCAN, HSE06, DD-PBE0, HISS, with the search for lower states, in our DFT code (168 atoms): 198 s on one H200.", "single points in HSE06, with the search for lower states, in our DFT code (168 atoms): 40 s on one H200."]}